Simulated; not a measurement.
{"material": "amorphous Al₂O₃ on Ge₇Sn", "family": "amorphous insulators on silicon, germanium and other cubic channels", "design": {"channel": "Ge7Sn", "host": "Al", "guest": null, "share": 0.5, "nitrogen": 0}, "what": "one periodic stack of amorphous Al₂O₃ and Ge₇Sn(001), with two interfaces", "formula": "Al64Sn12Ge76O112", "method": "A stack is periodic, with two abrupt interfaces on Ge₇Sn(001), and has no native oxide, interlayer, hydrogen or fixed charge. The insulator has just enough extra anions to take the electrons of the faces' cut bonds. The channel is an unstrained, ordered cell of eight atoms, and not a random alloy. The insulator was melted and quenched between the faces by the learned potential PET-MAD, with every mass set to 25 u, under restraints that keep the channel whole, its back bonds free of anions, the anions apart and the film unpolarised. Then r²SCAN relaxed it for up to about eight steps at one k-point, with the channel's inner planes held, and lined up the two sides by the potentials at their atoms. The insulator's edges are medians over 6 cells of the glass alone, which PET-MAD quenched and r²SCAN relaxed. They are from PBE0 with 1/ε∞ of exact exchange, in one snapshot of PET-MAD's zero-point and 300 K vibrations. The channel's edges are HSE06's at r²SCAN's lattice, with the valence edge raised as spin–orbit coupling raises r²SCAN's. The code is our DFT code, but for the channel's lattice and spin–orbit shift and the glass's ε∞, which are VASP's.", "check_against_measurements": {"summary": "This method failed its check, against internal photoemission from one group on 12 channels and photoemission from seven groups on silicon. Between channels, a change in the insulator's conduction edge over the channel's valence edge was 0.68 eV off (root mean square), where 0.5 was allowed and predicting no change gives 0.70. A change of insulator was 0.69 eV off for electrons, against 0.64, and 0.87 for holes, against 0.92. Without silica, both were about twice as far off as predicting no change. Against internal photoemission, the conduction edges of insulators other than silica lay 0.5 eV too low on silicon, on average, and 0.5 eV too high on germanium. Barriers for holes were 0.7 eV too high on average, and Al₂O₃'s and HfO₂'s on silicon 0.9 to 2.3 eV too high. Nine of the alloy channels weren't compared, SiGe among them. The channel's gap, which the barrier for electrons subtracts, is unchecked, as are the density, the permittivity and the bonds.", "properties": {}}, "caveats": ["The potential feels no long-range field, and it sets where the ions near the interface end up, and so the interface's dipole. Melting eight pairs again in r²SCAN moved their mean barriers by up to 0.7 eV, and the standard errors leave that out.", "A stack has a gap if r²SCAN gives it over 0.3 eV at its one k-point. The others are averaged in, and the mean is unsound if they are the majority.", "By our own rule, a cell is partly crystallised if its cations' strongest Bragg peak is over half a perfect crystal's. Glassy ones have 0.15 to 0.4 of it, and some lie between.", "The hybrid's gaps of these glasses can miss those of real films by about 2 eV either way. Silica's is 9.9 eV against a measured 8.9 (Afanas'ev and Stesmans, 2000)."], "caution": "Some of these results are doubtful; see the notes after them.", "against_photoemission": "In this design's mean, the insulator's conduction edge over the channel's valence edge is 0.32 eV above one group's measured value, and the barrier for holes is 0.88 eV above what follows from that group's gap of the insulator.", "this_stack": {"electron_barrier_ev": 3.406, "hole_barrier_ev": 3.824, "r2scan_gap_at_one_k_point_ev": 0.329}, "mean_of_all_stacks": {"electron_barrier_ev": 3.149, "hole_barrier_ev": 4.082, "percent_with_a_gap": 90.0}, "partly_crystallised": false, "strongest_bragg_peak_of_the_cations": 0.154, "mean_atom_of_the_channel_faces": {"bonds_to_insulator_anions": 1.938, "bonds_to_insulator_cations": 0.0, "bonds_along_the_face": 0.25, "share_with_under_four_bonds": 0.062}, "largest_force_left_ev_angstrom": 0.33, "quench_ps": 13.8, "structure_from_learned_potential": {"lattice_angstrom": [[11.592, 0.0, 0.0], [0.0, 11.592, 0.0], [0.0, 0.0, 32.198]], "sites_fractional": [["Ge", 0.0144, 0.9941, 0.4429], ["Ge", 0.2327, 0.1872, 0.4589], ["Ge", 0.0636, 0.5616, 0.4519], ["Ge", 0.2136, 0.7291, 0.455], ["Ge", 0.5533, 0.9796, 0.4704], ["Ge", 0.7579, 0.3085, 0.4581], ["Ge", 0.4963, 0.5177, 0.444], ["Ge", 0.7183, 0.7147, 0.4568], ["Ge", 0.1427, 0.3756, 0.4158], ["Sn", 0.3984, 0.0963, 0.4101], ["Ge", 0.128, 0.8654, 0.3983], ["Sn", 0.3668, 0.6541, 0.4011], ["Ge", 0.6215, 0.3827, 0.4045], ["Sn", 0.8636, 0.1413, 0.4129], ["Ge", 0.6396, 0.8788, 0.4086], ["Sn", 0.8794, 0.6156, 0.4081], ["Ge", 0.0066, 0.261, 0.3651], ["Ge", 0.2499, 0.9984, 0.3587], ["Ge", 0.9963, 0.75, 0.3579], ["Ge", 0.2492, 0.4957, 0.3617], ["Ge", 0.4999, 0.2517, 0.3618], ["Ge", 0.7536, 0.004, 0.3614], ["Ge", 0.5136, 0.7681, 0.3592], ["Ge", 0.7466, 0.496, 0.3592], ["Ge", 0.125, 0.125, 0.3165], ["Ge", 0.375, 0.375, 0.3165], ["Ge", 0.125, 0.625, 0.3165], ["Ge", 0.375, 0.875, 0.3165], ["Ge", 0.625, 0.125, 0.3165], ["Ge", 0.875, 0.375, 0.3165], ["Ge", 0.625, 0.625, 0.3165], ["Ge", 0.875, 0.875, 0.3165], ["Ge", 0.0041, 0.9959, 0.273], ["Ge", 0.2459, 0.2541, 0.273], ["Ge", 0.0041, 0.4959, 0.273], ["Ge", 0.2459, 0.7541, 0.273], ["Ge", 0.5041, 0.9959, 0.273], ["Ge", 0.7459, 0.2541, 0.273], ["Ge", 0.5041, 0.4959, 0.273], ["Ge", 0.7459, 0.7541, 0.273], ["Ge", 0.125, 0.375, 0.2265], ["Sn", 0.375, 0.125, 0.2265], ["Ge", 0.125, 0.875, 0.2265], ["Sn", 0.375, 0.625, 0.2265], ["Ge", 0.625, 0.375, 0.2265], ["Sn", 0.875, 0.125, 0.2265], ["Ge", 0.625, 0.875, 0.2265], ["Sn", 0.875, 0.625, 0.2265], ["Ge", 0.0041, 0.2541, 0.18], ["Ge", 0.2459, 0.9959, 0.18], ["Ge", 0.0041, 0.7541, 0.18], ["Ge", 0.2459, 0.4959, 0.18], ["Ge", 0.5041, 0.2541, 0.18], ["Ge", 0.7459, 0.9959, 0.18], ["Ge", 0.5041, 0.7541, 0.18], ["Ge", 0.7459, 0.4959, 0.18], ["Ge", 0.125, 0.125, 0.1365], ["Ge", 0.375, 0.375, 0.1365], ["Ge", 0.125, 0.625, 0.1365], ["Ge", 0.375, 0.875, 0.1365], ["Ge", 0.625, 0.125, 0.1365], ["Ge", 0.875, 0.375, 0.1365], ["Ge", 0.625, 0.625, 0.1365], ["Ge", 0.875, 0.875, 0.1365], ["Ge", 0.0054, 0.995, 0.088], ["Ge", 0.2441, 0.2551, 0.0931], ["Ge", 0.9902, 0.5112, 0.0909], ["Ge", 0.2626, 0.7371, 0.0959], ["Ge", 0.4832, 0.0194, 0.0937], ["Ge", 0.7624, 0.2427, 0.0909], ["Ge", 0.5128, 0.486, 0.0916], ["Ge", 0.7379, 0.7674, 0.0929], ["Ge", 0.1246, 0.3886, 0.0532], ["Sn", 0.3494, 0.1364, 0.0342], ["Ge", 0.1418, 0.8486, 0.0497], ["Sn", 0.4041, 0.6315, 0.0441], ["Ge", 0.6311, 0.3537, 0.046], ["Sn", 0.9016, 0.1424, 0.0345], ["Ge", 0.6129, 0.9014, 0.0533], ["Sn", 0.8444, 0.6344, 0.0395], ["Ge", 0.0715, 0.2827, 0.9892], ["Ge", 0.2925, 0.9296, 0.0044], ["Ge", 0.0931, 0.7015, 0.9908], ["Ge", 0.2634, 0.4873, 0.0106], ["Ge", 0.5297, 0.2241, 0.9925], ["Ge", 0.7283, 0.0183, 0.0047], ["Ge", 0.4815, 0.8108, 0.0028], ["Ge", 0.6933, 0.505, 0.9968], ["Al", 0.1854, 0.3092, 0.7387], ["O", 0.775, 0.921, 0.9667], ["O", 0.0976, 0.1162, 0.4585], ["O", 0.3391, 0.7891, 0.814], ["Al", 0.6685, 0.456, 0.8688], ["Al", 0.5462, 0.2465, 0.8884], ["O", 0.953, 0.3088, 0.8714], ["Al", 0.4897, 0.4146, 0.8114], ["Al", 0.9298, 0.6415, 0.7906], ["O", 0.4849, 0.1086, 0.4922], ["O", 0.5602, 0.7847, 0.9579], ["O", 0.502, 0.4912, 0.6839], ["Al", 0.3195, 0.7908, 0.8701], ["O", 0.3978, 0.5315, 0.8244], ["Al", 0.2027, 0.3952, 0.5908], ["O", 0.5548, 0.5292, 0.9767], ["Al", 0.6862, 0.02, 0.8621], ["O", 0.2336, 0.8817, 0.637], ["O", 0.3291, 0.1338, 0.9195], ["Al", 0.4205, 0.2575, 0.7317], ["O", 0.5543, 0.094, 0.8903], ["O", 0.5336, 0.2648, 0.6934], ["O", 0.5596, 0.7669, 0.6945], ["O", 0.4433, 0.672, 0.7506], ["Al", 0.5952, 0.394, 0.7187], ["Al", 0.6203, 0.1402, 0.6837], ["O", 0.5322, 0.4799, 0.894], ["Al", 0.0245, 0.081, 0.7216], ["O", 0.1453, 0.2726, 0.5722], ["O", 0.0035, 0.5648, 0.5032], ["Al", 0.6036, 0.1684, 0.5254], ["O", 0.7325, 0.2049, 0.6559], ["Al", 0.3487, 0.9387, 0.7971], ["O", 0.4259, 0.1305, 0.7584], ["Al", 0.547, 0.6169, 0.7122], ["Al", 0.7158, 0.9884, 0.5624], ["O", 0.6303, 0.0757, 0.8168], ["O", 0.8333, 0.3884, 0.8165], ["Al", 0.1273, 0.8063, 0.6076], ["Al", 0.1363, 0.6581, 0.7381], ["Al", 0.8739, 0.8281, 0.9475], ["Al", 0.9344, 0.4334, 0.6223], ["O", 0.6583, 0.8797, 0.5901], ["O", 0.4875, 0.9192, 0.7728], ["O", 0.028, 0.7599, 0.5425], ["O", 0.5016, 0.7302, 0.538], ["Al", 0.2011, 0.1133, 0.9446], ["O", 0.1759, 0.3989, 0.8566], ["O", 0.4371, 0.3011, 0.8481], ["O", 0.9604, 0.1081, 0.6339], ["O", 0.2774, 0.5642, 0.672], ["Al", 0.706, 0.5203, 0.6009], ["Al", 0.7488, 0.4612, 0.7763], ["Al", 0.5561, 0.0628, 0.772], ["Al", 0.1783, 0.0294, 0.8399], ["O", 0.001, 0.8678, 0.621], ["O", 0.2264, 0.8334, 0.5643], ["Al", 0.7231, 0.2579, 0.6047], ["Al", 0.8732, 0.4906, 0.5246], ["Al", 0.3276, 0.9223, 0.593], ["Al", 0.4634, 0.8159, 0.7346], ["O", 0.3856, 0.9007, 0.699], ["O", 0.6291, 0.4738, 0.816], ["O", 0.6629, 0.0132, 0.5099], ["Al", 0.5049, 0.8902, 0.6621], ["O", 0.8342, 0.7342, 0.907], ["O", 0.6052, 0.6317, 0.5947], ["Al", 0.1245, 0.8788, 0.9206], ["O", 0.0669, 0.1327, 0.9175], ["O", 0.6278, 0.1113, 0.9787], ["O", 0.1529, 0.5591, 0.9756], ["Al", 0.5855, 0.5962, 0.5368], ["O", 0.1847, 0.1738, 0.9944], ["Al", 0.2823, 0.2918, 0.8377], ["O", 0.0291, 0.7395, 0.7671], ["O", 0.489, 0.3695, 0.7601], ["Al", 0.891, 0.2226, 0.6593], ["O", 0.4648, 0.8582, 0.4692], ["Al", 0.9004, 0.8377, 0.5253], ["O", 0.6517, 0.5329, 0.7363], ["Al", 0.3371, 0.5311, 0.5191], ["O", 0.2616, 0.1517, 0.513], ["Al", 0.0706, 0.6023, 0.5564], ["Al", 0.9067, 0.0219, 0.8089], ["O", 0.1101, 0.9606, 0.7064], ["O", 0.3136, 0.6731, 0.4999], ["O", 0.6896, 0.1399, 0.5719], ["O", 0.2575, 0.3408, 0.7869], ["O", 0.9765, 0.9202, 0.9223], ["O", 0.2005, 0.9622, 0.958], ["O", 0.8148, 0.1119, 0.8811], ["Al", 0.9687, 0.4662, 0.7181], ["O", 0.1852, 0.1839, 0.8529], ["O", 0.7266, 0.333, 0.7432], ["O", 0.0212, 0.032, 0.8449], ["O", 0.8179, 0.6954, 0.8192], ["O", 0.6524, 0.8669, 0.8778], ["Al", 0.1767, 0.1352, 0.5617], ["O", 0.8653, 0.3043, 0.6057], ["O", 0.1306, 0.1782, 0.7312], ["O", 0.6812, 0.3013, 0.8717], ["Al", 0.5568, 0.7757, 0.5863], ["O", 0.7326, 0.5285, 0.5442], ["O", 0.25, 0.653, 0.8755], ["Al", 0.1241, 0.885, 0.5262], ["O", 0.327, 0.5037, 0.9212], ["Al", 0.4548, 0.4425, 0.9467], ["Al", 0.2358, 0.8924, 0.6897], ["Al", 0.8737, 0.5861, 0.9211], ["Al", 0.7869, 0.1929, 0.7497], ["O", 0.9587, 0.5008, 0.5704], ["O", 0.0566, 0.5868, 0.6984], ["O", 0.8025, 0.5171, 0.8797], ["Al", 0.8199, 0.2512, 0.8472], ["O", 0.2104, 0.5078, 0.5502], ["O", 0.933, 0.715, 0.9823], ["O", 0.2303, 0.8626, 0.486], ["O", 0.3828, 0.4555, 0.4736], ["O", 0.3615, 0.3897, 0.989], ["Al", 0.3479, 0.6466, 0.793], ["O", 0.9965, 0.9097, 0.4893], ["Al", 0.1455, 0.4617, 0.8022], ["O", 0.1969, 0.9583, 0.7888], ["Al", 0.41, 0.0422, 0.8888], ["Al", 0.3617, 0.4427, 0.6682], ["O", 0.7842, 0.7642, 0.503], ["O", 0.4622, 0.7048, 0.8788], ["Al", 0.1708, 0.5689, 0.9138], ["O", 0.8741, 0.5388, 0.7534], ["O", 0.5631, 0.0225, 0.6611], ["Al", 0.3898, 0.1, 0.5394], ["O", 0.4785, 0.2269, 0.5556], ["O", 0.8167, 0.5247, 0.6348], ["O", 0.0174, 0.5396, 0.8194], ["O", 0.8062, 0.507, 0.9606], ["O", 0.084, 0.0161, 0.5573], ["Al", 0.5351, 0.8109, 0.9063], ["O", 0.1317, 0.7384, 0.9386], ["O", 0.6241, 0.3784, 0.5999], ["O", 0.9724, 0.9818, 0.7628], ["O", 0.114, 0.3371, 0.9399], ["Al", 0.9532, 0.0538, 0.8939], ["O", 0.3458, 0.034, 0.8387], ["O", 0.8631, 0.9548, 0.5589], ["Al", 0.4009, 0.5683, 0.879], ["O", 0.4446, 0.8368, 0.6165], ["O", 0.014, 0.5441, 0.9033], ["O", 0.9383, 0.3688, 0.6776], ["O", 0.8955, 0.1606, 0.7126], ["O", 0.8556, 0.4092, 0.4786], ["O", 0.8452, 0.1615, 0.7997], ["O", 0.3531, 0.39, 0.6137], ["O", 0.1005, 0.4402, 0.6285], ["O", 0.4083, 0.8955, 0.9011], ["O", 0.1184, 0.6558, 0.6084], ["O", 0.8151, 0.9308, 0.8369], ["O", 0.1937, 0.8964, 0.8736], ["O", 0.6707, 0.2789, 0.5003], ["O", 0.3075, 0.3321, 0.7042], ["Al", 0.4788, 0.3662, 0.58], ["Al", 0.384, 0.8139, 0.5135], ["Al", 0.9714, 0.9975, 0.5986], ["O", 0.6661, 0.1036, 0.7351], ["Al", 0.0932, 0.883, 0.756], ["Al", 0.0942, 0.2776, 0.8882], ["O", 0.0788, 0.4121, 0.7518], ["O", 0.2101, 0.7843, 0.7277], ["O", 0.6068, 0.6046, 0.4774], ["O", 0.217, 0.5841, 0.7764], ["Al", 0.1407, 0.5693, 0.6524], ["O", 0.3013, 0.0773, 0.5867], ["Al", 0.7813, 0.793, 0.857], ["O", 0.4104, 0.9443, 0.5439], ["O", 0.517, 0.2954, 0.9415], ["O", 0.4682, 0.4919, 0.5465], ["Al", 0.9314, 0.4585, 0.8553]]}, "structure_after_r2scan": {"lattice_angstrom": [[11.592, 0.0, 0.0], [0.0, 11.592, 0.0], [0.0, 0.0, 32.198]], "sites_fractional": [["Ge", 0.0116, 0.9868, 0.445], ["Ge", 0.2336, 0.1745, 0.4635], ["Ge", 0.0612, 0.5563, 0.4525], ["Ge", 0.2141, 0.7189, 0.4548], ["Ge", 0.5497, 0.9644, 0.472], ["Ge", 0.754, 0.2947, 0.4581], ["Ge", 0.496, 0.5078, 0.4448], ["Ge", 0.715, 0.705, 0.4587], ["Ge", 0.138, 0.3739, 0.4137], ["Sn", 0.3936, 0.0986, 0.4089], ["Ge", 0.1245, 0.8597, 0.4008], ["Sn", 0.3694, 0.6454, 0.4027], ["Ge", 0.623, 0.3769, 0.4053], ["Sn", 0.8631, 0.1325, 0.4137], ["Ge", 0.6354, 0.8743, 0.4078], ["Sn", 0.8777, 0.6122, 0.4079], ["Ge", 0.005, 0.2557, 0.3651], ["Ge", 0.2459, 0.992, 0.36], ["Ge", 0.9943, 0.7489, 0.3578], ["Ge", 0.248, 0.4939, 0.3611], ["Ge", 0.5007, 0.2503, 0.3613], ["Ge", 0.7511, 0.0007, 0.361], ["Ge", 0.5095, 0.7635, 0.3593], ["Ge", 0.7441, 0.4938, 0.3592], ["Ge", 0.125, 0.125, 0.3165], ["Ge", 0.375, 0.375, 0.3165], ["Ge", 0.125, 0.625, 0.3165], ["Ge", 0.375, 0.875, 0.3165], ["Ge", 0.625, 0.125, 0.3165], ["Ge", 0.875, 0.375, 0.3165], ["Ge", 0.625, 0.625, 0.3165], ["Ge", 0.875, 0.875, 0.3165], ["Ge", 0.0041, 0.9959, 0.273], ["Ge", 0.2459, 0.2541, 0.273], ["Ge", 0.0041, 0.4959, 0.273], ["Ge", 0.2459, 0.7541, 0.273], ["Ge", 0.5041, 0.9959, 0.273], ["Ge", 0.7459, 0.2541, 0.273], ["Ge", 0.5041, 0.4959, 0.273], ["Ge", 0.7459, 0.7541, 0.273], ["Ge", 0.125, 0.375, 0.2265], ["Sn", 0.375, 0.125, 0.2265], ["Ge", 0.125, 0.875, 0.2265], ["Sn", 0.375, 0.625, 0.2265], ["Ge", 0.625, 0.375, 0.2265], ["Sn", 0.875, 0.125, 0.2265], ["Ge", 0.625, 0.875, 0.2265], ["Sn", 0.875, 0.625, 0.2265], ["Ge", 0.0041, 0.2541, 0.18], ["Ge", 0.2459, 0.9959, 0.18], ["Ge", 0.0041, 0.7541, 0.18], ["Ge", 0.2459, 0.4959, 0.18], ["Ge", 0.5041, 0.2541, 0.18], ["Ge", 0.7459, 0.9959, 0.18], ["Ge", 0.5041, 0.7541, 0.18], ["Ge", 0.7459, 0.4959, 0.18], ["Ge", 0.125, 0.125, 0.1365], ["Ge", 0.375, 0.375, 0.1365], ["Ge", 0.125, 0.625, 0.1365], ["Ge", 0.375, 0.875, 0.1365], ["Ge", 0.625, 0.125, 0.1365], ["Ge", 0.875, 0.375, 0.1365], ["Ge", 0.625, 0.625, 0.1365], ["Ge", 0.875, 0.875, 0.1365], ["Ge", 0.0052, 0.9922, 0.0875], ["Ge", 0.2435, 0.2539, 0.093], ["Ge", 0.9887, 0.5109, 0.0912], ["Ge", 0.2653, 0.7341, 0.0973], ["Ge", 0.4838, 0.0188, 0.0946], ["Ge", 0.7653, 0.2395, 0.0909], ["Ge", 0.5153, 0.4815, 0.0919], ["Ge", 0.7378, 0.7672, 0.0945], ["Ge", 0.1259, 0.3915, 0.0537], ["Sn", 0.3493, 0.1303, 0.036], ["Ge", 0.1428, 0.8416, 0.0514], ["Sn", 0.4054, 0.6289, 0.046], ["Ge", 0.6304, 0.3449, 0.0465], ["Sn", 0.9013, 0.1374, 0.0325], ["Ge", 0.6115, 0.8973, 0.0556], ["Sn", 0.8357, 0.6279, 0.0425], ["Ge", 0.0737, 0.2842, 0.9902], ["Ge", 0.2896, 0.9257, 0.0064], ["Ge", 0.0913, 0.6905, 0.9937], ["Ge", 0.267, 0.487, 0.0117], ["Ge", 0.5316, 0.2086, 0.9948], ["Ge", 0.7284, 0.0061, 0.0064], ["Ge", 0.4799, 0.8067, 0.0054], ["Ge", 0.6958, 0.4934, 0.9982], ["Al", 0.1759, 0.2902, 0.7409], ["O", 0.7699, 0.8993, 0.9711], ["O", 0.0986, 0.1084, 0.4588], ["O", 0.326, 0.7627, 0.8196], ["Al", 0.6602, 0.436, 0.8688], ["Al", 0.5373, 0.2263, 0.89], ["O", 0.944, 0.2884, 0.872], ["Al", 0.4806, 0.3952, 0.812], ["Al", 0.9206, 0.622, 0.7918], ["O", 0.4803, 0.0901, 0.4951], ["O", 0.5542, 0.7732, 0.9606], ["O", 0.4913, 0.4714, 0.6859], ["Al", 0.3039, 0.7635, 0.8759], ["O", 0.388, 0.5107, 0.8266], ["Al", 0.1985, 0.378, 0.5915], ["O", 0.561, 0.5143, 0.9753], ["Al", 0.6776, 0.998, 0.864], ["O", 0.2268, 0.861, 0.6388], ["O", 0.3256, 0.12, 0.9196], ["Al", 0.4136, 0.2359, 0.7317], ["O", 0.5466, 0.0735, 0.8917], ["O", 0.5267, 0.2444, 0.694], ["O", 0.5488, 0.7462, 0.6968], ["O", 0.4331, 0.6506, 0.753], ["Al", 0.5863, 0.3738, 0.7197], ["Al", 0.6132, 0.1188, 0.6848], ["O", 0.5276, 0.4607, 0.8951], ["Al", 0.0154, 0.0612, 0.7246], ["O", 0.1438, 0.2538, 0.5736], ["O", 0.0004, 0.5518, 0.5035], ["Al", 0.599, 0.1546, 0.526], ["O", 0.726, 0.1833, 0.6569], ["Al", 0.3358, 0.9094, 0.8016], ["O", 0.4183, 0.1113, 0.7591], ["Al", 0.5367, 0.5965, 0.7142], ["Al", 0.7133, 0.9735, 0.562], ["O", 0.6197, 0.045, 0.8179], ["O", 0.8215, 0.3709, 0.8184], ["Al", 0.1206, 0.7877, 0.6084], ["Al", 0.1284, 0.639, 0.7384], ["Al", 0.8752, 0.813, 0.9512], ["Al", 0.9308, 0.4121, 0.6224], ["O", 0.653, 0.8654, 0.589], ["O", 0.4706, 0.8955, 0.7751], ["O", 0.0249, 0.7443, 0.5434], ["O", 0.4978, 0.7119, 0.5394], ["Al", 0.1988, 0.1059, 0.9459], ["O", 0.1694, 0.3876, 0.8622], ["O", 0.4294, 0.2824, 0.8493], ["O", 0.9588, 0.0895, 0.6365], ["O", 0.2665, 0.5443, 0.6748], ["Al", 0.7043, 0.5034, 0.6016], ["Al", 0.7394, 0.4412, 0.777], ["Al", 0.544, 0.0389, 0.7733], ["Al", 0.1693, 0.0122, 0.8421], ["O", 0.9946, 0.8487, 0.6221], ["O", 0.2222, 0.815, 0.566], ["Al", 0.7175, 0.2398, 0.6061], ["Al", 0.8704, 0.4744, 0.5246], ["Al", 0.3235, 0.9011, 0.5952], ["Al", 0.4489, 0.7944, 0.7361], ["O", 0.3768, 0.8825, 0.7001], ["O", 0.6193, 0.4546, 0.8164], ["O", 0.6631, 0.9987, 0.5093], ["Al", 0.4969, 0.8691, 0.6643], ["O", 0.8362, 0.717, 0.9108], ["O", 0.6052, 0.6161, 0.5957], ["Al", 0.1122, 0.8766, 0.9242], ["O", 0.0603, 0.1257, 0.9207], ["O", 0.6276, 0.0967, 0.9796], ["O", 0.158, 0.5529, 0.9756], ["Al", 0.5833, 0.5796, 0.5382], ["O", 0.1846, 0.1764, 0.9935], ["Al", 0.2752, 0.277, 0.8407], ["O", 0.0203, 0.7185, 0.768], ["O", 0.4786, 0.3488, 0.761], ["Al", 0.8849, 0.2024, 0.661], ["O", 0.4644, 0.8414, 0.471], ["Al", 0.8992, 0.8243, 0.5265], ["O", 0.6425, 0.5126, 0.7376], ["Al", 0.3346, 0.5167, 0.5202], ["O", 0.2591, 0.1285, 0.5162], ["Al", 0.0671, 0.5843, 0.5568], ["Al", 0.8987, 0.0039, 0.8119], ["O", 0.1015, 0.9418, 0.7091], ["O", 0.3087, 0.6581, 0.5017], ["O", 0.6852, 0.1243, 0.572], ["O", 0.2407, 0.3266, 0.7907], ["O", 0.9648, 0.9191, 0.9264], ["O", 0.1958, 0.9571, 0.9605], ["O", 0.8033, 0.0967, 0.8831], ["Al", 0.9587, 0.449, 0.7181], ["O", 0.1771, 0.1694, 0.8547], ["O", 0.7166, 0.3118, 0.7449], ["O", 0.0125, 0.0212, 0.8482], ["O", 0.8135, 0.6759, 0.8228], ["O", 0.6458, 0.8439, 0.8806], ["Al", 0.1749, 0.1153, 0.5653], ["O", 0.8606, 0.2828, 0.6069], ["O", 0.1195, 0.1587, 0.7364], ["O", 0.6709, 0.2815, 0.8721], ["Al", 0.5539, 0.7592, 0.5872], ["O", 0.7299, 0.5107, 0.5449], ["O", 0.2396, 0.6227, 0.8832], ["Al", 0.1227, 0.8682, 0.5276], ["O", 0.325, 0.4603, 0.921], ["Al", 0.4574, 0.4235, 0.9482], ["Al", 0.2267, 0.8745, 0.6915], ["Al", 0.8696, 0.5659, 0.9216], ["Al", 0.7762, 0.1711, 0.7511], ["O", 0.9567, 0.4794, 0.5701], ["O", 0.046, 0.5704, 0.6987], ["O", 0.7911, 0.4973, 0.8824], ["Al", 0.8087, 0.2323, 0.848], ["O", 0.207, 0.4899, 0.551], ["O", 0.9264, 0.7103, 0.9925], ["O", 0.2305, 0.8489, 0.4878], ["O", 0.3842, 0.4437, 0.4745], ["O", 0.3665, 0.3856, 0.9935], ["Al", 0.3384, 0.6254, 0.7953], ["O", 0.9955, 0.8975, 0.4907], ["Al", 0.1341, 0.4457, 0.8017], ["O", 0.1855, 0.9337, 0.7925], ["Al", 0.4021, 0.0217, 0.89], ["Al", 0.3516, 0.4234, 0.6701], ["O", 0.7813, 0.7522, 0.5047], ["O", 0.4491, 0.682, 0.8845], ["Al", 0.1651, 0.497, 0.9103], ["O", 0.8647, 0.5192, 0.7545], ["O", 0.5555, 0.001, 0.6625], ["Al", 0.3884, 0.0803, 0.5429], ["O", 0.4744, 0.2107, 0.5577], ["O", 0.816, 0.506, 0.6349], ["O", 0.0075, 0.5179, 0.8202], ["O", 0.8165, 0.4935, 0.965], ["O", 0.0818, 0.9973, 0.5599], ["Al", 0.5254, 0.7914, 0.9086], ["O", 0.0974, 0.7424, 0.9436], ["O", 0.6206, 0.3621, 0.6015], ["O", 0.9639, 0.9618, 0.7659], ["O", 0.1136, 0.3377, 0.9385], ["Al", 0.943, 0.0469, 0.8968], ["O", 0.3354, 0.0135, 0.8406], ["O", 0.8607, 0.9408, 0.5601], ["Al", 0.3919, 0.5442, 0.8817], ["O", 0.4405, 0.8151, 0.6183], ["O", 0.0036, 0.5158, 0.9028], ["O", 0.9319, 0.3482, 0.6785], ["O", 0.8864, 0.1395, 0.7146], ["O", 0.8539, 0.392, 0.4794], ["O", 0.8338, 0.1417, 0.8015], ["O", 0.3475, 0.3729, 0.6154], ["O", 0.095, 0.421, 0.6294], ["O", 0.3978, 0.8756, 0.9036], ["O", 0.1122, 0.637, 0.6091], ["O", 0.81, 0.9119, 0.8408], ["O", 0.1831, 0.8797, 0.8772], ["O", 0.6621, 0.2638, 0.499], ["O", 0.2979, 0.3114, 0.7062], ["Al", 0.4746, 0.3506, 0.5818], ["Al", 0.3815, 0.7964, 0.5148], ["Al", 0.9671, 0.9798, 0.6008], ["O", 0.656, 0.0816, 0.7367], ["Al", 0.0839, 0.8623, 0.7581], ["Al", 0.0845, 0.2601, 0.8893], ["O", 0.07, 0.3961, 0.7515], ["O", 0.2037, 0.7658, 0.7299], ["O", 0.6064, 0.5941, 0.4787], ["O", 0.2074, 0.5667, 0.7777], ["Al", 0.1322, 0.5508, 0.6533], ["O", 0.2993, 0.057, 0.5901], ["Al", 0.778, 0.7741, 0.8606], ["O", 0.407, 0.9248, 0.5462], ["O", 0.5159, 0.2768, 0.9436], ["O", 0.4649, 0.4753, 0.5482], ["Al", 0.9205, 0.4395, 0.8567]]}, "definitions": "The barrier for holes is the channel's valence edge less the insulator's, and that for electrons is the insulator's conduction edge less the channel's. By our own rule, the glass's valence edge passes over one filled level for every 20 anions, which in oxides usually puts it 0.2 to 0.7 eV under the highest, and with nitrogen can put it further. Its conduction edge passes over up to as many empty levels that are spread over fewer than ten atoms.", "notes_on_the_results": {"caveats": ["The channel has next to no gap in this calculation, and any that the real one has would lower the barrier for electrons."]}, "run_times": ["r²SCAN and HSE06 on the channel's crystal in our DFT code (8 atoms): 55 s on 16 vCPUs (Intel Xeon).", "melt, quench and vibrations of the glass with PET-MAD, 6 runs (125 atoms): 1,840 to 2,189 s each on 4 vCPUs (Intel Xeon).", "r²SCAN relaxation of the glass in our DFT code, 6 runs (125 atoms): 111 to 282 s each on 16 vCPUs (AMD EPYC, Intel Xeon).", "levels of the glass in our DFT code, once with HSE06 and twice with dielectric-dependent PBE0, 6 runs (125 atoms): 141 to 354 s each on 16 vCPUs (AMD EPYC, Intel Xeon).", "melt and quench of the insulator on the channel with PET-MAD, 10 runs (264 atoms): 916 to 7,910 s each on 16 vCPUs (AMD EPYC, Intel Xeon).", "r²SCAN relaxation of the stack in our DFT code, 10 runs (264 atoms): 167 to 1,078 s each on 16 vCPUs (AMD EPYC, Intel Xeon)."]}